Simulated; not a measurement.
{"formula": "C4H4N2O10V4Zn", "space_group": "Cmcm", "property": "magnetic ground state among collinear orders", "method": {"name": "r²SCAN+rVV10", "program": "dft", "known_error": "On insulators without a U in our tests, it told rightly whether a magnet has a net moment or is an antiferromagnet in 124 of 135, missed measured ordered moments by 0.4 μB on average, and gave an order to 9 of 22 that really have none. Its competing phases and elements may have used any of our builds. Put on one zero, their energies agreed within 0.13 meV per atom in nine of ten, but about one magnetic run in fifty ended in another state."}, "notes": ["The moments are spins alone, and a site's is that within a sphere whose radius is about 0.4 of its atom's shortest bond.", "A label such as O1 counts that element's sites, in the structure's order.", "Without a U, the gap in r²SCAN+rVV10 of a compound with moments on an open d shell can be several times too narrow."], "caution": "Some of these results are doubtful; see the notes after them.", "values": {"magnetic_order": "ferromagnetic", "kind_of_order_is_decided_in_this_method": false, "net_moment_μB_per_formula_unit": 2.0, "magnetisation_T": 0.083, "site_moments_μB": {"V": 0.41, "O1": -0.11, "O2": -0.05}, "list_of_orders": [{"order": "spins opposed in none of the V–V pairs at 3.06 Å, none at 3.62 Å and all at 6.00 Å", "energy_meV_per_magnetic_atom": 0.0}, {"order": "parallel spins", "energy_meV_per_magnetic_atom": 0}, {"order": "spins opposed in 1/4 of the V–V pairs at 3.06 Å, half at 3.62 Å and none at 6.00 Å", "energy_meV_per_magnetic_atom": 2.5}, {"order": "spins opposed in half of the V–V pairs at 3.06 Å, half at 3.62 Å and half at 6.00 Å", "energy_meV_per_magnetic_atom": 4.2}, {"order": "spins opposed in half of the V–V pairs at 3.06 Å, all at 3.62 Å and all at 6.00 Å", "energy_meV_per_magnetic_atom": 5.1}]}, "structure": {"cell": {"a": 14.222, "b": 6.898, "c": 11.493}, "sites": [["Zn", "4c", 0, 0.1845, 0.25], ["V", "16h", 0.2111, 0.137, 0.1041], ["C", "8f", 0, 0.2152, 0.6501], ["C", "8f", 0, 0.4157, 0.6509], ["O", "8g", 0.2465, 0.6185, 0.25], ["O", "16h", 0.0996, 0.1847, 0.1192], ["O", "16h", 0.225, 0.1301, 0.5694], ["N", "4c", 0, 0.4859, 0.25], ["N", "4c", 0, 0.8829, 0.25], ["H", "8f", 0, 0.1337, 0.5696], ["H", "8f", 0, 0.5021, 0.5729]], "relaxed_in": "r²SCAN+rVV10", "starting_structure": "a measured one from the Crystallography Open Database"}, "ground_state": {"method": "r²SCAN+rVV10", "program": "dft", "energy_above_hull_meV_per_atom": 130}, "notes_on_the_results": {"notes": ["By their coarse meshes of k-points, the list's energies can be several meV off.", "The magnetic order is undecided, since the lowest states are too close to rank with confidence. One of them has opposed spins and no net moment, and the values are for another. The pairs that O bridges at over 140° are V–O–V at 3.62 Å (146°).", "This is the lowest state found from 41 collinear starts. The list's distances and energies, per V, are from rougher runs with fewer k-points, on the structure relaxed from parallel spins. With the full k-points, and relaxed only where that promised a gain, the best other state lies within 0.1 meV per V of it. In the rougher runs, an opposed order at +2.5 meV per V has a gap in r²SCAN+rVV10 that is 0.20 eV wider than parallel spins'. The list leaves out further states, from +4.8 up."]}}